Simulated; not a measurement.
{"formula": "Ba2RhInN", "space_group": "P4/mmm", "property": "relaxed structure and formation energy", "method": {"name": "r²SCAN+rVV10", "program": "dft"}, "notes": ["A learned potential took the relaxation's first steps, and DFT finished it. No distortion of lower symmetry was looked for, except any that an order of spins or orbitals brings, so the crystal may be unstable against one.", "The hull is built from a list of measured and predicted phases of these elements, in the same method. Most of those were relaxed by a learned potential and then loosely by DFT, which in a few left the potential's cell as it was.", "In our tests the cohesive energies of 22 transition metals missed by 0.4 eV per atom on average, and a compound carries its elements' errors in proportion.", "The states at the Fermi level are averaged over about 0.1 eV.", "The formation energy is relative to bcc Ba, fcc Rh, fcc In and N₂ molecules.", "Our list of phases has no other structure of this formula, so none was compared."], "caution": "Some of these results are doubtful; see the notes after them.", "values": {"formation_energy_eV_per_atom": -0.519, "energy_above_hull_meV_per_atom": 106, "cohesive_energy_eV_per_atom": 4.06, "band_gap_eV": 0.0, "states_at_fermi_level_per_eV_per_atom": 0.59, "unenhanced_sommerfeld_coefficient_mJ_per_K2_per_mol_of_atoms": 1.4, "density_g_per_cm3": 6.37, "volume_Å3_per_atom": 26.41, "magnetic_order": "antiferromagnetic", "kind_of_order_is_decided_in_this_method": true, "net_moment_μB_per_formula_unit": 0.0, "dimensions_of_bonding": 3, "is_polar": false, "nearest_neighbours_Å": {"Rh–N": 1.89, "Ba–N": 2.96, "Ba–In": 3.51}, "neighbours": {"Ba": "2 N at 2.96 Å (180° apart), 4 Rh at 3.51 Å and 4 In at 3.51 Å", "Rh": "2 N at 1.89 Å (180° apart) and 8 Ba at 3.51 Å", "In": "8 Ba at 3.51 Å", "N": "2 Rh at 1.89 Å (180° apart) and 4 Ba at 2.96 Å [NRh₂Ba₄ octahedron]"}, "shortest_distances_of_other_pairs_Å": {"Ba–Ba": 3.77, "Rh–Rh": 3.77, "In–In": 3.77}, "lowest_mixture_of_other_formulas": [{"formula": "BaRhN", "space_group": "P4/mmm", "share_of_atoms": 0.386, "formation_energy_eV_per_atom": -0.634, "structure_is_from": "our own calculations"}, {"formula": "Ba6In5N", "space_group": "R-3c", "share_of_atoms": 0.343, "formation_energy_eV_per_atom": -0.642, "structure_is_from": "the Materials Project"}, {"formula": "Ba5Rh3N3", "space_group": "P-62m", "share_of_atoms": 0.157, "formation_energy_eV_per_atom": -0.585, "structure_is_by_analogy": true}, {"formula": "BaRhIn2", "space_group": "Cmcm", "share_of_atoms": 0.114, "formation_energy_eV_per_atom": -0.589, "structure_is_from": "the Materials Project"}], "energy_above_that_mixture_meV_per_atom": 106}, "structure": {"cell": {"a": 5.918, "c": 3.77}, "sites": [["Ba", "2e", 0, 0.5, 0.5], ["Rh", "1a", 0, 0, 0], ["In", "1c", 0.5, 0.5, 0], ["N", "1b", 0, 0, 0.5]], "relaxed_in": "r²SCAN+rVV10", "before_relaxation": {"source": "a calculated one from the Alexandria database", "space_group": "P4/mmm", "cell": {"a": 5.998, "c": 3.832}, "sites": [["Ba", "2e", 0, 0.5, 0.5], ["Rh", "1a", 0, 0, 0], ["In", "1c", 0.5, 0.5, 0], ["N", "1b", 0, 0, 0.5]]}}, "notes_on_the_results": {"notes": ["In a separate calculation of its elastic constants at 0 K, a strain lowered the structure's energy, so it came out mechanically unstable. These values are for it undistorted.", "Only some starts reach its moments, and DFT often gives such a metal moments that the real one lacks, so this one's may not be real."], "on_the_method": {"known_error": "On compounds with a large volume per atom in our tests, it missed measured formation enthalpies by 0.06 eV per atom and volumes by 1.7% on average. Its competing phases and elements may have used any of our builds. Put on one zero, their energies agreed within 0.13 meV per atom in nine of ten, but about one magnetic run in fifty ended in another state."}}, "run_times": {"relaxation_and_ground_state": ["The learned potential PET-MAD, first guess at the structure, which DFT may not use (5 atoms): 12 s on 4 vCPUs (Intel Xeon).", "r²SCAN+rVV10 single point, 12 runs: from 6 s (5 atoms, 320 k-points, light settings) to 22 s (10 atoms, 150 k-points, spin-polarised, light settings) on 4 vCPUs (AMD EPYC), summing to 2.5 min.", "r²SCAN+rVV10 single point, 5 runs (10 atoms, spin-polarised): from 10 s (126 k-points, light settings) to 26 s (360 k-points) on 16 vCPUs (AMD EPYC), summing to 98 s.", "r²SCAN+rVV10 relaxation, 2 runs (5 atoms, 300 k-points, spin-polarised, 4 steps): 8 to 9 s each on 16 vCPUs (AMD EPYC).", "r²SCAN+rVV10 single point with band energies (10 atoms, 360 k-points, bands at 138 k-points, spin-polarised): 36 s on 16 vCPUs (AMD EPYC).", "Together these used 51 vCPU-minutes."]}}